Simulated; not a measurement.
{"formula": "Sc2NiRh", "space_group": "P4/mmm", "property": "Bader charges", "method": {"name": "r²SCAN, with Bader's analysis of the density", "program": "our DFT code", "known_error": "In our tests on over 100 crystals, our DFT code's and VASP's mean charges of an element differed by 0.01 e in the median, and by about 0.3 e at most, in perchlorates, where our DFT code's match a calculation with all the electrons."}, "notes": ["A Bader charge is not an oxidation state: in a salt it's usually smaller, and in an alloy it also counts how the atoms share the space.", "Our own script averages the atoms' charges, and gives any maximum of the density on a bond between two like atoms of a non-metal or metalloid to those atoms.", "Electrons between the atoms, as in an electride, count as an atom's unless the density has a maximum there."], "structure": {"cell": {"a": 3.167, "c": 6.415}, "sites": [["Sc", "2g", 0, 0, 0.2451], ["Ni", "1c", 0.5, 0.5, 0], ["Rh", "1d", 0.5, 0.5, 0.5]], "relaxed_in": "r²SCAN", "starting_structure": "a calculated one from the Alexandria database"}, "values": {"mean_charges_e": {"Sc": 1.53, "Ni": -1.43, "Rh": -1.63}, "mean_basin_volumes_Å3": {"Sc": 10.5, "Ni": 20.2, "Rh": 23.2}}, "ground_state": {"method": "r²SCAN", "program": "our DFT code", "energy_above_hull_meV_per_atom": 10, "magnetic_order": "none"}, "run_times": {"this_property": ["Our DFT code, r²SCAN single point with Bader charges (4 atoms, 3,150 k-points): 22 s on 4 vCPUs (AMD EPYC)."]}}